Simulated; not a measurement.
{"material": "amorphous B₆₀C₄₀ at 1.971 g/cm³", "family": "covalent amorphous films", "design": {"base": "C", "second": "B", "second_percent": 60, "third": null, "third_percent": 0, "fourth": null, "fourth_percent": 0, "packing": 70}, "nominal_atomic_percent": {"B": 60.0, "C": 40.0}, "method": "One cell of this glass, which learned potentials quenched from the melt and DFT then relaxed. One cell's values scatter about the glass's. Springs hindered gas molecules from forming while it was hot, and where there is Si they also hinder any O from bonding to C or H. The density is an input. So fast a quench leaves far more dangling bonds than a real film has, and the composition may really crystallise or unmix. VASP then calculated the cells in r²SCAN+rVV10 at one k-point, without spin. A cell counts as relaxed if no force is over 0.15 eV/Å. A learned potential proposes how the ions follow a strain or a field, and directions in which it slides are pinned. That can leave one cell's modulus a fifth too high. The moduli are Voigt's averages, an upper bound. Neighbours are counted within 0.4 Å of the sum of their covalent radii but not across four-membered rings, and their means are over the atoms other than hydrogen. The mean bond length averages each kind of bond's median, and leaves out bonds to hydrogen. The formation energy is from the elements' crystals and molecules, whose runs had their own cutoff and k-meshes, with no correction. The electrons' responses are plain r²SCAN's. The spectrum is of independent electrons on a finer mesh, with the empty bands raised by HSE06's shift. The index is at 633 nm, from ε∞ in a finite field, with that spectrum's dispersion. A defect's absorption can pull a cell's index below √ε∞.", "check_against_measurements": {"summary": "Against measurements on deposited films, at their measured densities, this method's mean error, and its root-mean-square error in a change, were: Young's modulus 15% high and 31% (9 cases, and 4 with no value); index 31% high and 76% (10 cases, and 7 with no value); dielectric constant κ 4% low and 23% (13 cases, and 1 with no value). Over amorphous materials of all sorts, they were 1% high and 2% for 50 bond lengths, and 1% high and 13% for 53 coordination numbers. The index did no better than predicting no change. No formation energy or thermal conductivity was compared.", "properties": {"Young's modulus": {"bar": "missed, with an error in a change of 31%, against a bar of 22% and 143% for predicting no change", "least_change_taken_as_resolved": "37%"}, "dielectric constant κ": {"bar": "missed, with an error in a change of 23%, against a bar of 15% and 40% for predicting no change", "least_change_taken_as_resolved": "27%"}, "mean bond length": {"bar": "missed, with an error in a change of 2.7% among films, against a bar of 2% and 22% for predicting no change", "least_change_taken_as_resolved": "4%"}, "mean coordination number": {"bar": "missed, with an error in a change of 13% (15% among films), against a bar of 10% and 69% for predicting no change", "least_change_taken_as_resolved": "17%"}}, "failed": {"refractive index": "an error in a change of 76%, against a bar of 3.5% and 18% for predicting no change"}}, "atoms_in_the_cell": {"B": 60, "C": 40}, "density_g_per_cm3": 1.971, "youngs_modulus_gpa": 217.572, "mean_coordination": 4.08, "mean_bond_length_angstrom": 1.655, "formation_energy_ev_per_atom": 0.333, "pressure_gpa": -5.288, "bulk_modulus_gpa": 148.303, "shear_modulus_gpa": 86.648, "failures": [], "structure_from_the_learned_potential": {"cubic_cell_side_angstrom": 9.835, "positions_angstrom": {"B": [[0.59, 3.282, 7.051], [2.11, 4.886, 1.941], [5.191, 2.062, 3.443], [4.715, 9.755, 6.244], [6.364, 2.876, 2.512], [1.883, 1.488, 3.432], [4.543, 3.121, 0.512], [9.498, 1.912, 0.061], [7.237, 6.781, 9.446], [0.384, 4.879, 2.372], [3.429, 4.237, 6.845], [6.273, 0.961, 2.619], [6.681, 1.241, 7.279], [8.014, 8.582, 1.5], [8.033, 4.487, 9.151], [4.385, 1.049, 8.401], [5.761, 8.701, 8.16], [8.626, 0.457, 7.307], [1.707, 2.705, 8.528], [4.641, 5.992, 5.294], [4.556, 1.157, 0.216], [2.407, 9.147, 2.12], [8.578, 9.107, 5.572], [3.414, 0.73, 3.946], [0.177, 6.478, 8.768], [0.568, 0.24, 7.716], [7.128, 1.788, 1.284], [1.491, 4.373, 8.071], [9.361, 8.764, 6.906], [6.571, 5.112, 3.585], [6.085, 2.097, 9.664], [0.522, 7.611, 1.578], [5.632, 6.457, 1.769], [6.029, 0.48, 0.921], [7.02, 8.116, 2.889], [2.625, 5.32, 0.351], [1.091, 4.231, 0.656], [4.685, 3.514, 4.978], [4.04, 2.919, 2.452], [1.477, 2.728, 5.648], [7.869, 1.129, 5.877], [8.16, 6.858, 2.265], [6.632, 2.282, 5.842], [0.118, 8.084, 8.233], [4.233, 5.254, 3.22], [4.568, 0.64, 2.103], [8.344, 9.013, 8.442], [6.69, 4.53, 0.376], [9.629, 5.517, 0.521], [1.63, 1.58, 7.159], [9.753, 0.525, 1.753], [2.509, 3.562, 4.139], [4.233, 7.905, 3.455], [3.038, 1.845, 6.115], [8.503, 3.521, 4.298], [2.035, 1.762, 1.126], [8.762, 3.134, 2.455], [3.196, 2.119, 7.856], [4.793, 5.562, 9.159], [9.743, 9.209, 9.468]], "C": [[5.471, 0.278, 7.549], [3.637, 1.954, 1.243], [3.83, 4.333, 9.481], [9.563, 6.298, 1.983], [1.292, 5.437, 9.291], [0.018, 3.584, 3.503], [8.076, 2.896, 5.707], [6.848, 6.542, 2.922], [2.87, 6.541, 1.606], [7.703, 0.003, 4.688], [7.003, 8.353, 9.106], [4.181, 6.614, 2.401], [6.031, 5.948, 0.304], [4.181, 1.033, 5.326], [3.021, 3.737, 8.301], [4.595, 8.209, 6.126], [2.043, 7.685, 1.629], [6.88, 9.061, 0.588], [9.502, 8.893, 1.198], [5.22, 4.868, 4.382], [4.629, 6.31, 7.765], [8.583, 5.929, 9.141], [3.136, 3.405, 5.56], [6.938, 2.333, 8.311], [1.099, 2.635, 0.161], [4.914, 7.648, 7.432], [1.441, 0.653, 2.118], [6.137, 3.23, 0.964], [4.475, 7.473, 4.958], [7.02, 9.632, 3.482], [9.242, 0.73, 8.791], [8.813, 3.177, 6.958], [3.726, 9.342, 2.935], [5.303, 2.113, 5.039], [3.146, 4.2, 2.863], [4.234, 5.508, 6.697], [8.711, 1.87, 1.434], [7.442, 3.808, 3.158], [7.997, 3.265, 8.18], [1.169, 2.732, 4.065]]}}, "structure_relaxed_by_dft": {"cubic_cell_side_angstrom": 9.835, "positions_angstrom": {"B": [[0.584, 3.287, 7.063], [2.076, 4.741, 1.919], [5.262, 2.039, 3.44], [4.739, 9.729, 6.215], [6.331, 2.945, 2.501], [1.817, 1.448, 3.47], [4.527, 3.131, 0.506], [9.489, 1.894, 0.115], [7.272, 6.814, 9.443], [0.351, 4.86, 2.451], [3.43, 4.248, 6.823], [6.246, 0.9, 2.632], [6.686, 1.238, 7.282], [7.983, 8.534, 1.477], [8.053, 4.507, 9.158], [4.396, 1.041, 8.38], [5.787, 8.684, 8.143], [8.628, 0.478, 7.353], [1.662, 2.731, 8.542], [4.632, 5.995, 5.274], [4.512, 1.185, 0.205], [2.39, 9.153, 2.168], [8.582, 9.036, 5.545], [3.317, 0.669, 4.031], [0.184, 6.496, 8.682], [0.58, 0.233, 7.735], [7.137, 1.733, 1.297], [1.499, 4.394, 8.047], [9.333, 8.808, 6.928], [6.559, 5.115, 3.601], [6.12, 2.113, 9.69], [0.522, 7.584, 1.545], [5.635, 6.437, 1.741], [5.999, 0.48, 0.91], [7.043, 8.064, 2.928], [2.603, 5.351, 0.384], [1.093, 4.212, 0.601], [4.659, 3.516, 4.98], [4.123, 2.964, 2.434], [1.523, 2.743, 5.646], [7.844, 1.072, 5.91], [8.135, 6.846, 2.188], [6.65, 2.238, 5.75], [0.189, 8.117, 8.235], [4.215, 5.311, 3.21], [4.547, 0.64, 2.112], [8.377, 9.008, 8.444], [6.737, 4.546, 0.366], [9.63, 5.555, 0.421], [1.601, 1.599, 7.153], [9.744, 0.49, 1.756], [2.545, 3.522, 4.107], [4.247, 7.937, 3.462], [3.012, 1.834, 6.11], [8.528, 3.49, 4.299], [2.022, 1.766, 1.162], [8.749, 3.135, 2.482], [3.178, 2.146, 7.908], [4.81, 5.577, 9.137], [9.777, 9.219, 9.478]], "C": [[5.475, 0.289, 7.56], [3.627, 1.953, 1.272], [3.835, 4.346, 9.484], [9.552, 6.228, 1.922], [1.29, 5.445, 9.272], [0.039, 3.621, 3.535], [8.089, 2.864, 5.682], [6.843, 6.487, 2.881], [2.92, 6.642, 1.529], [7.698, 9.763, 4.689], [7.03, 8.383, 9.09], [4.199, 6.667, 2.36], [6.046, 5.965, 0.276], [4.168, 1.03, 5.358], [3.017, 3.741, 8.303], [4.636, 8.204, 6.117], [2.03, 7.702, 1.627], [6.874, 9.08, 0.562], [9.488, 8.855, 1.203], [5.21, 4.845, 4.35], [4.628, 6.308, 7.758], [8.598, 5.983, 9.083], [3.13, 3.396, 5.541], [6.923, 2.391, 8.319], [1.093, 2.618, 0.179], [4.936, 7.646, 7.43], [1.43, 0.645, 2.114], [6.13, 3.267, 0.981], [4.487, 7.462, 4.937], [6.997, 9.554, 3.463], [9.248, 0.739, 8.826], [8.813, 3.167, 6.935], [3.717, 9.368, 2.959], [5.283, 2.115, 5.051], [3.164, 4.207, 2.869], [4.259, 5.496, 6.679], [8.702, 1.842, 1.494], [7.461, 3.822, 3.161], [7.982, 3.313, 8.153], [1.176, 2.724, 4.063]]}}, "run_times": ["melt and quenches on learned NEPs in LAMMPS, and an anneal on PET-MAD-S 1.6, 6 runs (100 atoms): 4,677 to 4,810 s each on 4 vCPUs (AMD EPYC).", "r²SCAN+rVV10 relaxation in VASP, 6 runs (100 atoms): 557 to 1,875 s each on 16 vCPUs (AMD EPYC, Intel Xeon).", "r²SCAN response to a field in VASP, 3 runs (100 atoms): 1,142 to 1,628 s each on 16 vCPUs (AMD EPYC).", "r²SCAN response to a field in VASP (again, by damped steps, as the Born charges had missed their sum rule), 2 runs (100 atoms): 2,338 to 3,747 s each on 16 vCPUs (AMD EPYC, Intel Xeon).", "r²SCAN+rVV10 force constants in VASP, 2 runs (100 atoms): 588 to 679 s each on 16 vCPUs (AMD EPYC).", "r²SCAN+rVV10 elastic constants in VASP, 6 runs (100 atoms): 584 to 1,113 s each on 16 vCPUs (AMD EPYC, Intel Xeon).", "HSE06 levels in VASP, 4 runs (100 atoms): 42 to 68 s each on 16 vCPUs (AMD EPYC, Intel Xeon).", "r²SCAN optical spectrum in VASP, 4 runs (100 atoms): 148 to 255 s each on 16 vCPUs (AMD EPYC, Intel Xeon).", "r²SCAN response to a field in VASP, with no result: 42 s on 16 vCPUs (AMD EPYC).", "r²SCAN+rVV10 force constants in VASP, with no result: 513 s on 16 vCPUs (AMD EPYC)."]}